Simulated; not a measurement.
{"formula": "ScCoIn", "space_group": "Cmcm", "property": "electric field gradients and quadrupole couplings", "method": {"name": "r²SCAN", "program": "dft", "known_error": "In our tests on 74 crystals, none a known magnet or with a U, 83 quadrupole couplings lay typically 10% from the measured ones, but small ones can be far off, and in four salts with nearly degenerate d orbitals Fe's Mössbauer splittings were mostly 1.6 to 3 times too large."}, "notes": ["The gradients are for atoms at rest. Vzz is the tensor's principal value of largest size. A coupling is the size of eQVzz/h, for the isotope's tabulated quadrupole moment Q (Stone, IAEA, INDC(NDS)-0833, 2021).", "Spin–orbit coupling is left out, which can move the gradients at and beside In. In our tests it moved some heavy elements' by next to nothing, and Bi's in Bi₂Se₃ by over half.", "The gradients are those of the magnetic state, whose order, uneven filling of the orbitals or slight distortion can give a site a gradient or an asymmetry that the structure's symmetry forbids. Where it makes a site's atoms differ, the largest is given. An NQR line leaves out the hyperfine field of that order, which would split it.", "The remaining notes are on the crystal's structure and ground state.", "r²SCAN puts the magnetic metals Cr, Fe and Co too low in energy beside many of their compounds, so one that has been made can seem unstable, most of all where that element is among its competing phases.", "r²SCAN can give a metal moments that are too large, or that the real one lacks, and can choose the wrong order."], "caution": "Some of these results are doubtful; see the notes after them.", "values": {"sites": {"Sc": {"Vzz_1e21_V_per_m2": -0.73, "asymmetry": 0.03, "isotope": "45Sc", "quadrupole_coupling_size_MHz": 3.86, "highest_NQR_line_MHz": 0.828}, "Co": {"Vzz_1e21_V_per_m2": 2.42, "asymmetry": 0.09, "isotope": "59Co", "quadrupole_coupling_size_MHz": 24.5, "highest_NQR_line_MHz": 5.25}, "In": {"Vzz_1e21_V_per_m2": -9.33, "asymmetry": 0.38, "Vzz_axis": "along a", "isotope": "115In", "quadrupole_coupling_size_MHz": 174, "highest_NQR_line_MHz": 28.7}}}, "structure": {"cell": {"a": 4.412, "b": 10.916, "c": 4.471}, "sites": [["Sc", "4c", 0, 0.1119, 0.25], ["Co", "4c", 0, 0.7582, 0.25], ["In", "4c", 0, 0.3946, 0.25]], "relaxed_in": "r²SCAN", "starting_structure": "a calculated one from the Alexandria database"}, "ground_state": {"method": "r²SCAN", "program": "dft", "energy_above_hull_meV_per_atom": 35, "magnetic_order": "ferromagnetic"}, "notes_on_the_results": {"notes": ["By Löwdin's projections, In's p orbital along the axis of Vzz holds 1.01 electrons, and the two across it 0.85 each on average. These counts move charge from anions to cations, so they compare only between sites with like neighbours, and to about 0.03 electron. In our tests an imbalance of under 0.2 electron followed the gradient poorly.", "At Sc and Co, a coarser mesh of k-points may change the gradient by up to a quarter, or by 0.04 × 10²¹ V/m² where it is small."]}, "run_times": {"this_property": ["r²SCAN single point with electric field gradients, 2 runs (6 atoms, spin-polarised): 45 s (1,600 k-points) and 2.1 min (3,960 k-points) on 16 vCPUs.", "r²SCAN single point (6 atoms, 864 k-points, spin-polarised): 71 s on 4 vCPUs (Intel Xeon).", "Together these used 50 vCPU-minutes."]}}